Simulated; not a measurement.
{"material": "Fm-3m GdSb(100) on Fm-3m Ca(100)", "family": "joints between two conductors", "design": {"substrate": "Ca", "film": "GdSb", "fit": 1}, "method": "One abrupt interface between two stoichiometric slabs in vacuum, at 0 K, with the film strained to the substrate. Indices are on the axes of each space group's standard setting. Each crystal was relaxed beforehand in r²SCAN+rVV10 in VASP. The learned potential PET-MAD ranked its faces and endings, and with D3 chose the arrangement, and but for magnetic metals and some other magnets set the film's thinning and inner displacements and each slab's far face, which DFT holds as they are. r²SCAN+rVV10 in our DFT code (PAW, 480 eV, dipole correction) relaxed up to 6 Å on each side of the interface, and the same atoms of each slab alone, for up to three pairs of endings. The values are those of the pair with the highest work of separation less the cost of its two cuts, which is the potential's less what the bare slabs gain in DFT.", "check_against_measurements": {"summary": "The works were compared with published values for 30 pairs. The 6 pairs of solid elements, whose values rest on estimated surface energies, were 0.27 J/m² off (root mean square), but the 24 of a metal on a carbide, nitride or boride, mostly measured as liquid drops and then raised by 28% (the median by which the solid metals' calculated surface energies exceed their liquids' measured surface tensions), were 1.3 J/m² too high on average, and their differences hardly beat predicting none (1.15 against 1.26 J/m²). The work functions of 41 faces, nearly all of elements, were 0.31 eV off, and 0.11 eV too low on average. Works between other compounds, and the distance, are unchecked. About a fifth of the library was added after this comparison: most of its magnets, ordered alloys and semimetals, every crystal of over 24 atoms, and those with Pr, Nd or a noble gas.", "properties": {"work of separation": {"bar": "missed, with an error in a change of 1.18 J/m², against a bar of 0.45 and 1.44 for predicting no change", "least_change_taken_as_resolved": "1.45 J/m²"}, "contact potential": {"bar": "missed, with an error in a change of 0.41 eV, against a bar of 0.30 and 0.82 for predicting no change", "least_change_taken_as_resolved": "0.45 eV"}}}, "known_limit": "Where our DFT code holds a lanthanide's 4f shell in the core, it uses pslibrary's PAW files with an added f projector. That projector was set by agreement with VASP, so a repeat in VASP isn't wholly independent.", "warnings": ["The 4f electrons of Gd are held in the core, as for a trivalent atom, by pslibrary's PAW files with an added f projector that was set by agreement with VASP.", "Nothing tests how far the two crystals would react in time, or whether this interface could be grown. Other faces, endings or oxygen contents can give very different values."], "caution": "Some of these results are doubtful; see the notes after them.", "substrate": {"formula": "Ca", "space_group": "Fm-3m", "lattice_lengths_A": [5.555, 5.555, 5.555], "face": "(100)", "cells_in_the_ending": 1, "outer_planes_before_relaxing": "Ca, Ca at 2.8 Å", "bare_work_function_eV": 2.84}, "film": {"formula": "GdSb", "space_group": "Fm-3m", "lattice_lengths_A": [6.228, 6.228, 6.228], "face": "(100)", "cells_in_the_ending": 1, "outer_planes_before_relaxing": "GdSb, GdSb at 3.1 Å", "on_the_relaxed_bare_face": "each element's outermost atom lies at a depth of 0.0 Å for Sb and 0.2 Å for Gd", "note": "The lattice lengths are the unstrained crystal's, and the bare levels the strained film's.", "bare_work_function_eV": 4.1}, "fit": "4 cells of GdSb(100) on 5 of Ca(100), with [01-1] along [01-3], in 77.1 Å² and 57 atoms; the film is strained by −0.3% and −0.3% in the plane and +0.3% along its normal", "values": {"work_of_separation_J_per_m2": 1.09, "shortest_distance_across_A": 3.03, "contact_potential_eV": 1.26}, "standard_errors": {}, "definitions": {"work_of_separation_J_per_m2": "The energy to part the interface into two relaxed slabs, with the film still strained.", "shortest_distance_across_A": "The shortest distance between an atom of the substrate and one of the film.", "contact_potential_eV": "The film's work function less the substrate's, on the bare faces that join."}, "search": ["the learned potential PET-MAD, with D3's dispersion, relaxed 32 placings, and has a work of separation of 1.10 J/m² for this one", "GdSb ends, before relaxing and in one cell of its face, in GdSb, GdSb at 3.1 Å", "the potential has no spin, and was given Y in place of Gd"], "other_endings": [], "bonding": "shortest distance across 3.03 Å (Sb–Ca, the film's atom first); contacts within 1.17 times their covalent radii and 0.7 Å of both atoms' shortest: Sb–Ca 11.7 per nm² at 3.03–3.56 Å, Gd–Ca 5.2 per nm² at 3.57–3.58 Å", "structure": {"cell_A": [[3.928, 7.856, 0.0], [-7.856, 3.928, 0.0], [0.0, 0.0, 38.4]], "symbols": "Ca Ca Ca Ca Ca Ca Ca Ca Ca Ca Ca Ca Ca Ca Ca Ca Ca Ca Ca Ca Ca Ca Ca Ca Ca Gd Sb Gd Sb Gd Sb Gd Sb Gd Sb Gd Sb Gd Sb Gd Sb Gd Sb Gd Sb Gd Sb Gd Sb Gd Sb Gd Sb Gd Sb Gd Sb", "substrate_atoms": 25, "positions_from_the_learned_potential_A": [[-3.93, 3.92, 7.52], [-1.97, 5.89, 10.21], [-3.93, 3.93, 12.97], [-1.97, 5.86, 15.74], [-3.91, 3.96, 18.51], [-3.93, 7.85, 7.52], [-1.97, 9.82, 10.21], [-3.93, 7.86, 12.97], [-1.96, 9.86, 15.76], [-3.77, 8.21, 18.57], [-3.93, 11.78, 7.52], [-5.89, 5.89, 10.21], [0.0, 0.0, 12.97], [-5.86, 5.89, 15.75], [3.57, 8.01, 18.57], [-0.0, 3.92, 7.52], [1.96, 5.89, 10.21], [-0.0, 3.93, 12.97], [1.96, 5.89, 15.68], [0.37, 3.77, 18.58], [-0.0, 7.85, 7.52], [-1.97, 1.96, 10.21], [-0.0, 7.86, 12.97], [-2.0, 1.97, 15.75], [-0.17, 7.48, 18.58], [-3.94, 3.91, 30.63], [-2.96, 10.78, 30.88], [-2.96, 10.78, 27.72], [-3.94, 3.91, 27.64], [-3.94, 3.92, 24.63], [-2.98, 10.78, 24.65], [-2.92, 10.77, 21.69], [-3.94, 3.91, 21.55], [-1.98, 7.84, 30.63], [-4.93, 6.85, 30.88], [-4.92, 6.85, 27.72], [-1.98, 7.84, 27.64], [-1.98, 7.84, 24.55], [-4.93, 6.88, 24.65], [-4.95, 6.82, 21.69], [-1.98, 7.85, 21.29], [-0.02, 1.94, 30.63], [0.97, 8.82, 30.88], [0.97, 8.82, 27.72], [-0.01, 1.95, 27.64], [-0.01, 1.95, 24.55], [0.97, 8.82, 24.65], [0.99, 8.87, 21.7], [-0.02, 1.96, 21.29], [1.95, 5.87, 30.63], [-1.0, 4.89, 30.88], [-0.99, 4.89, 27.72], [1.95, 5.87, 27.64], [1.95, 5.89, 24.56], [-0.98, 4.91, 24.65], [-1.04, 4.92, 21.69], [1.95, 5.88, 20.83]], "relaxed_positions_A": [[-3.93, 3.92, 7.52], [-1.97, 5.89, 10.21], [-3.93, 3.93, 12.97], [-1.97, 5.85, 15.73], [-3.93, 3.93, 18.53], [-3.93, 7.85, 7.52], [-1.97, 9.82, 10.21], [-3.93, 7.86, 12.97], [-1.96, 9.86, 15.74], [-3.77, 8.18, 18.57], [-3.93, 11.78, 7.52], [-5.89, 5.89, 10.21], [0.0, 0.0, 12.97], [-5.85, 5.89, 15.74], [3.59, 8.01, 18.57], [-0.0, 3.92, 7.52], [1.96, 5.89, 10.21], [0.0, 3.93, 12.97], [1.96, 5.89, 15.66], [0.33, 3.76, 18.58], [-0.0, 7.85, 7.52], [-1.97, 1.96, 10.21], [0.0, 7.86, 12.97], [-2.01, 1.97, 15.74], [-0.17, 7.51, 18.58], [-3.94, 3.92, 30.68], [-2.96, 10.79, 30.93], [-2.96, 10.79, 27.77], [-3.94, 3.92, 27.7], [-3.94, 3.91, 24.66], [-2.97, 10.79, 24.65], [-2.92, 10.77, 21.67], [-3.94, 3.91, 21.55], [-1.98, 7.84, 30.68], [-4.93, 6.86, 30.93], [-4.92, 6.86, 27.77], [-1.98, 7.85, 27.7], [-1.98, 7.84, 24.6], [-4.93, 6.87, 24.65], [-4.94, 6.82, 21.67], [-1.98, 7.84, 21.32], [-0.02, 1.95, 30.68], [0.97, 8.83, 30.93], [0.97, 8.83, 27.77], [-0.01, 1.96, 27.7], [-0.01, 1.95, 24.6], [0.97, 8.81, 24.65], [0.99, 8.87, 21.67], [-0.01, 1.95, 21.32], [1.95, 5.88, 30.68], [-1.0, 4.9, 30.93], [-0.99, 4.9, 27.77], [1.95, 5.88, 27.7], [1.95, 5.88, 24.61], [-0.99, 4.9, 24.65], [-1.04, 4.92, 21.67], [1.95, 5.88, 20.9]], "largest_force_eV_per_A": 0.045}, "notes_on_the_results": {"warnings": ["GdSb has few states at its Fermi level, which its faces, strain or doping can therefore move, and it's calculated without spin–orbit coupling."]}, "run_times": ["structure search with the learned potential PET-MAD and D3 (57 atoms): 43 s on 16 vCPUs (Intel Xeon).", "r²SCAN+rVV10 relaxation of a slab in our DFT code, 3 runs (25 to 57 atoms): 28 to 203 s each on 16 vCPUs (AMD EPYC, Intel Xeon).", "r²SCAN+rVV10 single point of a slab in our DFT code (57 atoms): 361 s on 60 vCPUs (AMD EPYC).", "r²SCAN+rVV10 single point of a slab in our DFT code, 2 runs (25 to 32 atoms): 193 to 328 s each on 16 vCPUs (Intel Xeon)."]}